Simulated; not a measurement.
{"formula": "CsMnGa2(PO4)3·2H2O", "space_group": "C2/c", "property": "refractive index and optical absorption", "method": {"name": "r²SCAN+U by independent particles, moved to HSE06's gap, without excitons, local fields, phonons or spin–orbit coupling", "program": "dft", "known_error": "We have no test on magnets, and in our tests on 54 other crystals with direct gaps over 1.2 eV, it missed the refractive index measured below the gap by 3% on average."}, "notes": ["In a magnet one shift for all transitions is crude, and those within an ion's own shell, which colour many such crystals, are missing.", "The onsets share the error of HSE06's gap. We have no test on such salts of divalent manganese, and in our tests on ten ionic halides without moments, to which it gave 4 to 6 eV, HSE06 was 1.1 to 2.6 eV narrower than the measured band gap.", "The remaining notes are on the crystal's structure and ground state.", "In our tests on oxides of divalent Mn or Ni, the gap in r²SCAN with a U was mostly too narrow, by up to 1.8 eV.", "r²SCAN+U can choose the wrong magnetic order, or give one to a crystal that really has none."], "caution": "The crystal's structure or ground state is in some doubt; see the notes after the results.", "values": {"refractive_index_at_long_wavelengths": 1.62, "electronic_permittivity": 2.61, "refractive_index_at_589_nm": 1.63, "refractive_index_at_589_nm_by_polarisation": {"nearly perpendicular to the ab plane": 1.61, "at 4° from a": 1.63, "along b": 1.64}, "birefringence_at_long_wavelengths": 0.03, "birefringence_at_589_nm": 0.03, "abbe_number": 72, "onset_of_direct_absorption_at_1_per_μm_eV": 6.35, "onset_above_band_gap_eV": 1.43, "onset_of_direct_absorption_at_10_per_μm_eV": 7.92, "direct_absorption_at_589_nm_per_μm": 0, "efficiency_of_an_ideal_solar_cell_0.5_μm_thick_by_direct_absorption_percent": 0.0}, "structure": {"cell": {"a": 13.51, "b": 10.38, "c": 8.91, "beta": 108.99}, "sites": [["Cs", "4e", 0, 0.1397, 0.25], ["Mn", "4e", 0, 0.7836, 0.25], ["Ga", "8f", 0.1705, 0.4256, 0.5756], ["H", "8f", 0.1654, 0.1212, 0.007], ["H", "8f", 0.1578, 0.2671, 0.0522], ["P", "4e", 0, 0.5047, 0.25], ["P", "8f", 0.2111, 0.1286, 0.6713], ["O", "8f", 0.0561, 0.4157, 0.3888], ["O", "8f", 0.0747, 0.4018, 0.7046], ["O", "8f", 0.0995, 0.1064, 0.6666], ["O", "8f", 0.1186, 0.1953, 0.9898], ["O", "8f", 0.208, 0.4118, 0.1664], ["O", "8f", 0.2295, 0.0477, 0.5376], ["O", "8f", 0.2369, 0.2721, 0.6575]], "relaxed_in": "r²SCAN+U (U = 1.7 eV on Mn)", "starting_structure": "a measured one from the Crystallography Open Database"}, "ground_state": {"method": "r²SCAN+U", "program": "dft", "energy_above_hull_meV_per_atom": 0, "magnetic_order": "ferromagnetic", "kind_of_order_is_decided_in_this_method": false}, "notes_on_the_results": {"notes": ["Every transition is moved up by 1.10 eV, which makes the least direct gap 4.93 eV, as in HSE06. That is also its band gap.", "The transition across r²SCAN+U's least direct gap, at Γ, is weak: its Kane energy 2|p|²/m is 0.04 eV, as a mean over polarisations. That is summed over the 2 transitions within about 0.03 eV of the lowest. The first transition at that point whose mean Kane energy is 1 eV or more lies 2.29 eV higher.", "Direct absorption that is under 1 per μm, but can still matter in a thick piece, begins at the least direct gap of 4.93 eV.", "Some polarisation reaches 1 per μm at 6.31 eV, and at 7.25 eV all of them do, a spread of 0.94 eV. The first polarisation lies at 17° from a and the last at 53° from c, 73° apart.", "The remaining notes are on the crystal's structure and ground state.", "The magnetic order is undecided, since the lowest states are too close to rank with confidence.", "The gap depends on the order: in r²SCAN+U and on the same k-points, another state, with opposed spins and no net moment, has a gap that is 0.06 eV wider."]}, "run_times": {"this_property": ["HSE06 single point with band energies (50 atoms, 9 k-points, bands at 5 k-points, spin-polarised): 63 s on 16 vCPUs (AMD EPYC).", "r²SCAN+U single point with independent-particle optics (50 atoms, 72 k-points, 36-point k-mesh for the optics, 302 bands, k·p interpolation between the k-points, spin-polarised): 2.1 min on 16 vCPUs (AMD EPYC).", "r²SCAN+U single point with independent-particle optics (50 atoms, 72 k-points, 1 k-point for the optics, 90 empty bands, spin-polarised): 91 s on 16 vCPUs (AMD EPYC).", "Together these used 75 vCPU-minutes."]}}